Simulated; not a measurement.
{"reaction": "Li(NEtMe) → Li(NHMe) + C2H4", "what": "Loss of an alkene from NEtMe in (ethylmethylamido)lithium, in the gas", "ligands": {"NEtMe": "ethylmethylamido", "NHMe": "methylamido"}, "about": "Each species is calculated as one uncharged molecule in vacuum, in its lowest form found, whatever its form in a real solid, liquid or vapour. Molecules are chosen to fill series, and some have never been made.", "series": ["Loss of an alkene from NEtMe in M(NEtMe), in the gas", "Loss of an alkene from X in LiX, in the gas"], "method": {"program": "The DFT code, in Gaussian basis sets, with all electrons and scalar relativity (X2C).", "structures": "Shapes, conformers and spins were searched with the learned potential OrbMol-v2. The lowest few of each spin were then relaxed in PBE0-D3(BJ), which also gave the harmonic vibrations. That used x2c-TZVPPall on C and H, and the energies' basis on other atoms.", "energies": "Single points on those structures, each with a search for lower electronic states, in x2c-TZVPPall (quadruple zeta from K on) with added diffuse functions, and with no counterpoise correction. Open shells are unrestricted, and so is a singlet where that lowers it. Each species has the spin that is lowest in ωB97M-V, which is the main method. ωB97M(2) is a double hybrid.", "CCSD(T)": "On restricted Hartree–Fock orbitals, in x2c-TZVPPall, plus MP2's change on going to x2c-QZVPPall with added diffuse functions. Hf to Hg instead have cc-pwCVTZ-PP and cc-pwCVQZ-PP, with core potentials. The valence is correlated, with any shells just under it, and the rest is frozen. It isn't extrapolated to a complete basis.", "thermal_terms": "An ideal gas at 1 bar, of rigid rotors with PBE0-D3(BJ)'s unscaled harmonic vibrations. The entropy of modes under about 100 cm⁻¹ is damped by Grimme's formula. Only one conformer counts, so entropies and free energies of floppy molecules are rough. All the methods share these terms, and the spin–orbit shift.", "charges_and_bond_orders": "Intrinsic charges and spin populations come from the DFT code's own form of intrinsic atomic orbitals, and bond orders are Wiberg–Mayer indices in similar orbitals.", "spin_orbit_coupling": "Only degenerate radicals' first-order lowering is counted, from their PBE0 orbitals, or for a free atom from the DFT code's built-in PBE atom."}, "check_against_measurements": "This kind of step is unchecked, as the check had no such case. On 16 measured enthalpies of reductive elimination (of H2, CH4, SiH4 or a halogen, mostly from groups 13 and 14), ωB97M-V is off by a mean of 11 kJ/mol (3.7%), and passes the marks that were set beforehand.", "check_of_the_search": "Of 139 random reactions that were searched again, with 2.5 times the effort and other random starts, 0 of 263 species and 2 of 32 saddles came out over 4 kJ/mol lower. The largest fall in a barrier was 41 kJ/mol (13%). The reaction enthalpies moved by a mean of 0.1 kJ/mol (0.04%). That leaves out 1 whose repeat hadn't ended.", "products_less_reactants": {"enthalpy_at_298_K_kJ_per_mol": {"ωB97M-V": 86.5, "PBE0-D3(BJ)": 103.9, "r²SCAN-D4": 95.9, "ωB97M(2)": 88.6, "CCSD(T)": 83.5}, "agreement": "The 5 values agree on its sign. They span 20 kJ/mol, or 24% of ωB97M-V's.", "its_parts_kJ_per_mol": {"ωB97M-V electronic energy": 94.5, "spin–orbit shift": 0.0, "PBE0-D3(BJ) zero-point energy": -12.4, "heating to 298 K": 4.4}, "PBE0-D3(BJ)_entropy_at_298_K_J_per_mol_K": 161, "ωB97M-V_Gibbs_energy_at_1_bar_kJ_per_mol": {"298 K": 38, "500 K": 5, "700 K": -27}, "D3(BJ)_dispersion's_part_of_PBE0's_value_kJ_per_mol": 8.6}, "barrier": {"path": "One step, in the reactant's spin, in which a hydrogen moves from the alkyl group's second carbon to the ligand's donor atom, whose bond to that group breaks. No other mechanism was searched, and one may be faster.", "no_result": "In 48 tries the learned potential OrbMol-v2 found no saddle point that joins these reactants and products. That doesn't show that there is none."}, "species": [{"species": "Li(NEtMe)", "name": "(ethylmethylamido)lithium", "formula": "C3H8LiN", "spin": "singlet", "starts_relaxed": {"by the learned potential": 24, "by DFT, until clearly higher": 1}, "in_PBE0-D3(BJ)": {"bonds_to_the_centre": [{"ligand": "NEtMe", "count": 1, "distances_Å": {"Li–N": 1.744}, "bond_order": 0.28, "relaxed_force_constant_N_per_m": 179, "ligand's_intrinsic_charge_e": -0.88}], "centre's_charge_e": {"intrinsic": 0.88, "Bader": 0.9}, "dipole_moment_D": 5.07, "highest_filled_level_eV": -4.19, "orbital_gap_eV": 3.19, "zero_point_energy_kJ_per_mol": 284.5, "entropy_at_298_K_J_per_mol_K": 328, "strongest_harmonic_infrared_bands_[cm⁻¹,km/mol]": [[101, 93], [1222, 72], [1232, 100], [2863, 257], [2892, 367]], "atoms_Å": "Li 0.000 0.000 0.000; C -1.781 -1.727 -0.639; C -1.594 -0.849 -1.866; N -0.612 0.161 -1.625; C -0.439 0.984 -2.780; H -0.841 -2.232 -0.374; H -2.123 -1.130 0.219; H -2.525 -2.511 -0.789; H -2.582 -0.423 -2.138; H -1.325 -1.506 -2.719; H 0.311 1.760 -2.601; H -1.368 1.503 -3.088; H -0.106 0.418 -3.672"}}, {"species": "Li(NHMe)", "name": "(methylamido)lithium", "formula": "CH4LiN", "spin": "singlet", "starts_relaxed": {"by the learned potential": 24, "by DFT, until clearly higher": 3}, "in_PBE0-D3(BJ)": {"bonds_to_the_centre": [{"ligand": "NHMe", "count": 1, "distances_Å": {"Li–N": 1.732}, "bond_order": 0.33, "relaxed_force_constant_N_per_m": 194, "ligand's_intrinsic_charge_e": -0.9}], "centre's_charge_e": {"intrinsic": 0.9, "Bader": 0.9}, "dipole_moment_D": 5.17, "highest_filled_level_eV": -4.28, "orbital_gap_eV": 3.28, "zero_point_energy_kJ_per_mol": 137.9, "entropy_at_298_K_J_per_mol_K": 270, "strongest_harmonic_infrared_bands_[cm⁻¹,km/mol]": [[163, 104], [463, 99], [770, 82], [1128, 108], [2924, 210]], "atoms_Å": "Li 0.000 0.000 0.000; C -0.311 1.598 -2.394; N -0.816 0.896 -1.237; H -0.686 1.212 -3.356; H 0.782 1.512 -2.447; H -0.524 2.681 -2.395; H -1.824 1.001 -1.229"}}, {"species": "C2H4", "name": "ethylene", "formula": "C2H4", "smiles": "C=C", "spin": "singlet"}], "run_times": ["search over shapes, conformers and spins, with the learned potential OrbMol-v2, 3 runs (6 to 13 atoms): 14 to 28 s each on 4 vCPUs (AMD EPYC).", "PBE0-D3(BJ) relaxations and vibrations, in the DFT code, 3 runs (6 to 13 atoms): 10 to 97 s each on 4 vCPUs (AMD EPYC).", "single points in four functionals, with PBE0's charges and bond orders, in the DFT code, 3 runs (6 to 13 atoms): 17 to 127 s each on 4 vCPUs (AMD EPYC).", "CCSD(T) in a triple-zeta basis, and MP2 in a quadruple-zeta one, in the DFT code (13 atoms): 26 s on 16 vCPUs (AMD EPYC).", "CCSD(T) in a triple-zeta basis, and MP2 in a quadruple-zeta one, in the DFT code, 2 runs (6 to 7 atoms): 5 to 13 s each on 4 vCPUs (AMD EPYC).", "search for the saddle point, with the learned potential OrbMol-v2 (13 atoms): 243 s on 4 vCPUs (AMD EPYC)."]}